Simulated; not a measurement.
{"formula": "Zr4FeGa", "space_group": "P4/mcc", "property": "Bader charges", "method": {"name": "r²SCAN, with Bader's analysis of the density", "program": "our DFT code", "known_error": "In our tests on over 100 crystals, our DFT code's and VASP's mean charges of an element differed by 0.01 e in the median, and by about 0.3 e at most, in perchlorates, where our DFT code's match a calculation with all the electrons."}, "notes": ["A Bader charge is not an oxidation state: in a salt it's usually smaller, and in an alloy it also counts how the atoms share the space.", "Our own script averages the atoms' charges, and gives any maximum of the density on a bond between two like atoms of a non-metal or metalloid to those atoms.", "Electrons between the atoms, as in an electride, count as an atom's unless the density has a maximum there.", "The remaining notes are on the crystal's structure and ground state.", "r²SCAN puts the magnetic metals Cr, Fe and Co too low in energy beside many of their compounds, so one that has been made can seem unstable, most of all where that element is among its competing phases.", "r²SCAN can give a metal moments that are too large, or that the real one lacks, and can choose the wrong order."], "structure": {"cell": {"a": 6.668, "c": 5.336}, "sites": [["Zr", "8m", 0.1532, 0.3335, 0], ["Fe", "2a", 0, 0, 0.25], ["Ga", "2c", 0.5, 0.5, 0.25]], "relaxed_in": "r²SCAN", "starting_structure": "a calculated one from the Alexandria database"}, "values": {"mean_charges_e": {"Zr": 0.76, "Fe": -1.56, "Ga": -1.48}, "mean_basin_volumes_Å3": {"Zr": 19.1, "Fe": 20.2, "Ga": 22.1}}, "ground_state": {"method": "r²SCAN", "program": "our DFT code", "energy_above_hull_meV_per_atom": 58, "magnetic_order": "ferromagnetic"}, "run_times": {"this_property": ["Our DFT code, r²SCAN single point with Bader charges (12 atoms, 384 k-points, spin-polarised): 45 s on 16 vCPUs (AMD EPYC)."]}}